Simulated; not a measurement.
{"film": "amorphous In–Ga oxide (In:Ga = 3:1)", "defect": "an oxygen vacancy", "method": "Plane-wave PAW DFT in VASP 6.6.1, with the potentials In_d, Ga_d_GW, Zn, O and H, at 450 eV, in a periodic amorphous cell of about 72 metal atoms, made self-consistent at the one k-point (¼, ¼, ¼). Each run begins with a rough one in PBEsol, which in a charged cell gives a BRMIX warning, as it starts from neutral atoms. Every run is a single point at a structure that r²SCAN relaxed in our DFT code, in a cell that a learned potential had quenched. A defect's structure is a minimum from a search about one site. It needn't be the lowest there, nor its charge the stable one. The cell has one defect for about 100 O, and a uniform background cancels any charge. Its O are matched to the perfect film's by the least movement, which also names any vacant site, and a distance from the defect is from the nearest of that site and its H. r²SCAN and LAK are meta-GGAs, and HSE06 is a screened hybrid. A quadrupole coupling, as NMR sees it, is C_Q = eQV_zz/h, where V_zz is the largest principal value in size of the electric field gradient at the nucleus, with the atoms at rest and no spin. η is that tensor's asymmetry, from 0 to 1, and near 1 the sign of C_Q means little. Q is 2.85783 for ²H, −25.58 for ¹⁷O, 772 for ¹¹⁵In, 107 for ⁷¹Ga and 122 for ⁶⁷Zn, in mb (Pyykkö, Mol. Phys. 116, 1328, 2018), the last good to 8%. The cores are frozen, so their polarisation is left out. The atoms described are any H, any hydroxyl's O, the nearest metal to any H on metal and, where electrons are trapped, the nearby metal or pair of metals whose spheres gain most s electrons in r²SCAN. Beside an H, those must also match the metals that hold the electrons in our DFT code. If that leaves no O or no metal, the most changed one is added, which is that within 4 Å whose 1s level the defect moves most, up or down. In, Ga and Zn count as bonded to O within 2.65, 2.35 and 2.5 Å, and to H within 2.45, 2.2 and 2.25, and H to O within 1.3.", "film's_making": "The film is modelled by 8 cubic, periodic and stoichiometric cells of 180 atoms, with no surface and no hydrogen of their own. A learned potential cooled each from a melt, at 10 K/ps from 1,900 to 700 K, at no pressure. r²SCAN relaxed the cells to zero pressure, though a cube keeps a shear stress of about 1 GPa, and aged them: it put a vacancy (neutral, and +2) or a proton at each O, or a hydride beside each metal atom, relaxed, undid that and relaxed again, and kept any form that was over 0.04 eV lower with no O–O or metal–metal bond. A wider search can still find lower ones. A sputtered or ALD film isn't made so, and its structure may differ.", "known_errors": "Against PySCF's r²SCAN with all electrons in 11 small molecules, the gradients at In, Ga and Zn were on average 10 to 12% too small with the usual potentials, and 2 to 4% with semicore ones, which free the next s and p shells. With either they were about 4% too small at O, and 3% too large at H. In four cells of amorphous InGaZnO₄, semicore potentials raised In's by 10%, Ga's by 9% and Zn's by 4%. No value here is corrected for that. In five defects' cells with the usual potentials, a cutoff of 600 eV or four k-points moved an element's in r²SCAN by under 1% on average. No larger cell was tried, and no second code has repeated a film.", "lab_check": "Against seven measured couplings of Zn, Ga and O in crystalline oxides and hydroxides, r²SCAN's median miss was 20%, which misses our bar of 15%, LAK's 20% and HSE06's 18%. r²SCAN's were 20 to 26% too small at three Ga, 43% at the one Zn, and up to 17% too large at three O. With semicore potentials, which we tried afterwards, its median miss was 18%. We found none at In or H, or in a film.", "series": "Quadrupole couplings: oxygen vacancies in amorphous In–Ga oxide (In:Ga = 3:1)", "cell": {"name": "cell 3, site 142", "atoms_with_no_defect": "In54 Ga18 O108", "side_Å": 13.35, "film's_density_g/cm³": 6.51}, "charge": "0", "metals_about_the_vacant_site_in_the_perfect_film": "InGa2", "atoms_within_4_Å_of_the_defect_or_described_below,_by_their_numbers_in_this_cell,_xyz_in_Å": "the vacant site: 0.00 0.00 0.00; Ga 70: -0.45 0.92 1.23; Ga 56: 1.73 0.77 -0.13; In 19: -1.57 0.41 -1.25; O 168: 1.29 1.22 1.91; O 98: -0.72 -1.30 -2.42; O 150: -1.38 -0.05 2.53; O 178: 2.19 0.08 -1.95; O 80: -0.21 1.67 -2.46; O 169: 1.60 2.52 -0.57; O 110: -2.88 -0.99 -0.30; O 139: 3.14 -0.32 0.44; Ga 63: -0.13 -2.82 -1.48; In 49: -2.22 -1.79 1.46; O 92: -0.97 2.68 1.57; O 137: -2.88 1.82 -0.31; O 148: -1.31 -3.19 -0.15; O 104: 1.57 -2.94 -0.92; In 52: 0.73 -0.07 -3.42; In 13: 3.20 -1.69 -1.26", "nuclei": [{"nucleus": "¹⁷O of atom 168", "is": "the most changed O within 4 Å", "neighbours_(and_how_many_O_each_metal_has)": "Ga at 1.90 Å (3 O), Ga at 2.14 Å (4 O), In at 2.19 Å (6 O), In at 2.37 Å (6 O)", "from_the_defect_Å": 2.61, "in_the_perfect_film": "Ga at 1.82 Å (4 O), In at 2.13 Å (6 O), In at 2.28 Å (6 O)", "moved_from_there_Å": 0.15, "in_the_perfect_film_in_r²SCAN": {"C_Q_MHz": 1.58, "η": 0.84}, "C_Q_MHz": {"r²SCAN": -2.56, "LAK": -2.33, "HSE06": -2.65}, "η": {"r²SCAN": 0.22, "LAK": 0.26, "HSE06": 0.18}}, {"nucleus": "⁷¹Ga of atom 70", "is": "a metal with a share of the trapped electrons", "neighbours": "O at 1.87, 1.87 and 1.90 Å; nearest metal Ga at 2.58 Å", "from_the_defect_Å": 1.6, "in_the_perfect_film": "O at 1.82, 1.82, 1.83 and 1.84 Å; nearest metal Ga at 2.80 Å", "moved_from_there_Å": 0.31, "s_electrons_gained_in_r²SCAN": 0.08, "in_the_perfect_film_in_r²SCAN": {"C_Q_MHz": 14.4, "η": 0.14}, "C_Q_MHz": {"r²SCAN": -12.4, "LAK": -14.1, "HSE06": -13.5}, "η": {"r²SCAN": 0.7, "LAK": 0.63, "HSE06": 0.68}}], "other_atoms_within_4_Å": {"columns": "the atom (and its neighbours), its distance from the defect in Å, C_Q in MHz in the perfect film in r²SCAN, the same here in r²SCAN, LAK and HSE06, and η here in r²SCAN", "rows": ["Ga 56 (4 O) 1.90 22.6 -28.1 -27.8 -29.3 0.66", "In 19 (5 O, was 6 O) 2.04 134 59 59 64 0.91", "O 98 (In3Ga) 2.84 -1.77 -2.12 -1.98 -2.27 0.35", "O 150 (In3Ga) 2.88 -1.82 2.39 2.27 2.43 0.97", "O 178 (In3Ga) 2.93 -1.98 -2.59 -2.51 -2.61 0.22", "O 80 (In3Ga) 2.98 -2.90 -2.62 -2.50 -2.68 0.31", "O 169 (InGa2) 3.04 4.05 4.33 4.01 4.52 0.76", "O 110 (In3) 3.06 5.74 5.42 5.02 5.68 0.20", "O 139 (InGa2) 3.18 -3.98 -3.91 -3.70 -4.08 0.64", "Ga 63 (4 O) 3.19 20.6 17.4 17.3 17.9 0.44", "In 49 (6 O) 3.21 -280 -267 -264 -282 0.45", "O 92 (In2Ga) 3.25 4.52 4.22 3.88 4.52 0.02", "O 137 (In3) 3.42 5.73 5.35 4.85 5.66 0.33", "O 148 (InGa2) 3.45 6.07 6.08 5.71 6.26 0.16", "O 104 (In2Ga) 3.46 5.23 4.83 4.41 5.03 0.41", "In 52 (5 O) 3.49 185 242 241 255 0.61", "In 13 (6 O) 3.84 -184 -187 -186 -197 0.78"]}, "run_times": ["r²SCAN ground state, with core levels and field gradients, in VASP, 2 runs (179 to 180 atoms): 500 to 660 s each on 16 vCPUs (AMD EPYC, Intel Xeon).", "LAK ground state, with core levels and field gradients, in VASP (179 atoms): 813 s on 16 vCPUs (AMD EPYC).", "HSE06 ground state, with core levels and field gradients, in VASP (179 atoms): 3,130 s on 16 vCPUs (Intel Xeon)."]}